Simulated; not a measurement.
{"formula": "Cs2Ti(IO3)6", "space_group": "R-3", "property": "lattice thermal conductivity", "of": {"temperature_K": 600}, "method": {"name": "the phonons' Boltzmann equation with three-phonon, four-phonon and isotope scattering, and wave-like tunnelling between branches, on forces from r²SCAN", "program": "The DFT code, phono3py 4.13 and FourPhonon 1.3, with our own scripts for the force constants", "known_error": "In our tests near 300 K, some in PBEsol, crystals that were too anharmonic for this method or had imaginary modes came out at 0.3 to 4 times the measured value."}, "notes": ["An element's sites are numbered in the order in which the structure lists them.", "Wavevectors q are in the reciprocal axes of the conventional cell.", "The values leave out spin–orbit coupling.", "The remaining notes are on the crystal's structure and ground state.", "In a wide-gap oxide of Ti, V, Nb, Ta, Mo or W, the gap in r²SCAN is typically 0 to 15% below the measured edge of absorption, by our tests."], "caution": "Some of these results are doubtful; see the notes after them.", "structure": {"cell": {"a": 11.715, "c": 11.699}, "sites": [["Cs", "6c", 0, 0, 0.3364], ["Ti", "3a", 0, 0, 0], ["I", "18f", 0.0244, 0.4061, 0.7741], ["O", "18f", 0.0359, 0.5736, 0.3623], ["O", "18f", 0.0468, 0.1492, 0.1016], ["O", "18f", 0.0554, 0.535, 0.1311]], "relaxed_in": "r²SCAN", "starting_structure": "a measured one from the Crystallography Open Database"}, "values": {"conductivity_W_per_m_K": null}, "ground_state": {"method": "r²SCAN", "program": "dft", "energy_above_hull_meV_per_atom": 0, "magnetic_order": "none"}, "notes_on_the_results": {"notes": ["The conductivity isn't settled, since at 600 K the calculated widths of its phonons are on average 8.6% of their frequencies, and we trust this perturbation theory only up to 8%. The fitted force constants give no imaginary phonon.", "The solution itself came to 0.79 W/(m K), as a mean over directions. That and the figures below may be far off, and count as no values. In our tests, crystals that were too anharmonic mostly came out at 0.4 to 0.9 times their measured conductivities, but CuI at 4 times. The force constants were fitted to the forces in 52 randomly displaced supercells, with Born charges found by perturbation theory with r²SCAN.", "By direction, the solution came to 0.77 W/(m K) in the plane of a and b, and 0.84 along c.", "The heat capacity is 2.24 MJ/(m³ K). In displacements as large as classical thermal motion's, the cubic forces are 24% of the harmonic ones. The strongest bonds set that figure, which says little of a loosely held atom. Over all the modes, most of which carry little heat, the phonons' widths are on average 8.6% of their frequencies. Four-phonon collisions make 26% of the scattering of those that carry the heat.", "Half of the heat is carried by phonons below 30 cm⁻¹, and nine tenths below 306, in a spectrum that reaches 862 and whose widest gap runs from 453 to 614. Half is carried by free paths of over 4.7 nm, in modes that hold 0.61% of the heat capacity. Half is carried by phonons that are faster than 1.8 km/s, and half by those that live longer than 2.6 ps. These medians follow whichever modes still carry the heat, so more scattering can raise them.", "By frequency, in steps of 100 cm⁻¹ from zero, the shares of the heat are 80, 7, 3, 4, 1, 0 and 3%, with 3% above 700. By branch, counted from the lowest at each wavevector, the first 6 carry 24, 24, 18, 1, 1 and 1%, and the other 75 together 31%.", "These are the 8 modes with the largest shares of the heat on this mesh of 375 wavevectors, each with its number of equivalent wavevectors, its frequency, speed and lifetime, and their joint share: branch 3 at q = (1/5, 0, 0), ×6, 23 cm⁻¹, 3.4 km/s, 5.5 ps, 5.6%; branch 2 at q = (1/5, 0, 0), ×6, 14 cm⁻¹, 2.1 km/s, 9.9 ps, 4.2%; branch 1 at q = (1/5, 0, 0), ×6, 12 cm⁻¹, 1.9 km/s, 13 ps, 4.1%; branch 2 at q = (0, 1/5, 1/5), ×6, 19 cm⁻¹, 2.3 km/s, 8.1 ps, 3.2%; branch 1 at q = (1/5, 0, 1/5), ×6, 18 cm⁻¹, 2.2 km/s, 7.3 ps, 2.8%; branch 3 at q = (0, 1/5, 1/5), ×6, 29 cm⁻¹, 3.1 km/s, 3.6 ps, 2.7%; branch 2 at q = (1/5, 0, 1/5), ×6, 20 cm⁻¹, 2.2 km/s, 6.7 ps, 2.5%; branch 3 at q = (1/5, 0, 1/5), ×6, 27 cm⁻¹, 3.0 km/s, 3.3 ps, 2.2%. The modes nearest Γ also stand for the longer waves that the mesh misses, so their shares, and those of the lowest frequencies, depend on the mesh. The four-phonon rates are sampled at random, so the lifetime and share of a mode that is scattered mostly that way can be far off.", "It would be 16% higher without four-phonon scattering, the same with one isotope of each element, and the same by relaxation times. Tunnelling between modes gives 63% of it, or 0.50 W/(m K), which is left out of the shares of the heat above. Our own correction for the longest sound waves, which phono3py's mesh samples poorly, gives 5% of the conductivity. In grains of 100 nm, whose walls scatter every phonon, it is 0.77 W/(m K), or 97% as much. That includes 0.50 W/(m K) of tunnelling, which was calculated again with the walls' scattering added to the modes' widths. Of the heat in those grains, tunnelling aside, half is carried below 34 cm⁻¹ and nine tenths below 321, and the lowest three branches carry 62%. With tunnelling, the conductivity within such a grain is 0.74 W/(m K) along a, 0.74 along b and 0.82 along c. Tunnelling isn't calculated again for the mean values without four-phonon scattering and with one isotope of each element, but is held at 0.50 W/(m K).", "By the fitted force constants, the lowest optical mode at Γ is 49 cm⁻¹, moving the atoms mostly perpendicular to c, with 66% of its kinetic energy on I and 34% on O (25% on O2); and the lowest mode of the waves that double the cell, at q = (1/2, 0, 1/2), is 36 cm⁻¹, with 54% of its kinetic energy on I, 34% on O (12% on O2 and 12% on O3) and 11% on Cs. Under 40 cm⁻¹ the fit can be off by tens of cm⁻¹, and can hide a weak instability. A mode can be low because its atoms are heavy, so these shares needn't show which atom is held most loosely.", "At 600 K its phonons are strongly damped. Heat then also shifts their frequencies, which is left out, and can change the value by a third or more.", "A separate calculation of its harmonic spectrum, by frozen waves, found no imaginary mode at its own wavevectors."]}, "run_times": {"this_property": ["Drawing of randomly displaced supercells: 3 s on 4 vCPUs (AMD EPYC).", "r²SCAN single point, 50 runs: from 10 s (108 atoms, 2 k-points) to 43 s (135 atoms, 4 k-points) on 16 vCPUs (AMD EPYC), summing to 16 min.", "r²SCAN single point, 6 runs: from 23 s (81 atoms, 2 k-points) to 28 s (108 atoms, 1 k-point) on 4 vCPUs (AMD EPYC), summing to 2.6 min.", "r²SCAN DFPT permittivity and Born charges with their ground state (27 atoms, 3×3×3 k-mesh, further k-points of its own for the field's response): 16 s on 16 vCPUs (AMD EPYC).", "phono3py and FourPhonon, phonon Boltzmann transport with three-phonon scattering and randomly sampled four-phonon processes, after a fit of force constants to given forces (27 atoms, 375 three-phonon q-points): 9.9 min on 16 vCPUs (AMD EPYC).", "Together these used 7.1 vCPU-hours."]}}